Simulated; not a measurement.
{"film": "TiSi2", "face": "C49-TiSi₂(021)", "precursor": "Ti(CH3)Cl3", "co_reactants": ["SiH4", "H2"], "about": "A calculated cycle of thermal atomic layer deposition (ALD), in growth on one face of the film itself, so it says nothing of nucleation on another material. Its values are calculated, and use a measurement only where they say so. The precursor and the process may never have been tried, and volatility wasn't calculated. * marks an adsorbed species, (g) a gas and (s) a solid. Formulas show which atoms are joined, and no multiple bonds.", "caveat": "In rev-vdW-DF2's tests of this slab with Cl, CO and an adatom, a finer k-mesh than the energies' moved an energy of adsorption by up to 0.010 eV (0.7%), a wider cell (where the site was the same) by 0.01 eV (0.8%), and more held layers by 0.04 eV (3.3%), where the percentages are of those energies' mean size. By rev-vdW-DF2's static energies this ending would take up more Si even at the film's Si-poor limit, so a lone fragment here binds to a face that would probably be partly covered. The solid TiSi2 of a cycle's reactions is the usual form, against which this one's static energy is -0.015 eV an atom in rev-vdW-DF2. The film is taken to be this form of the crystal, though it may grow in another, or be amorphous.", "series": ["Thermal ALD on C49-TiSi₂(021) with SiH4 and then H2, in which the metal's precursor changes", "Thermal ALD on C49-TiSi₂(021) from Ti(CH3)Cl3, in which the co-reactant changes", "Thermal ALD from Ti(CH3)Cl3 and SiH4 and then H2, in which the film or its face changes"], "conditions": "Ti(CH3)Cl3 at 10 Pa for 2 s, then SiH4 at 100 Pa for 10 s, then H2 at 100 Pa for 10 s, each followed by 5 s in vacuum.", "method": {"slab": "The slab was cut from the crystal at rev-vdW-DF2's lattice (a = 3.537, b = 13.585, c = 3.572 Å), and is 8.6 Å thick, with its lowest 56% of atoms held and Si outermost. In rev-vdW-DF2 it had the lowest surface energy, by only 0.1%, of 34 endings of 9 low-index faces that aren't polar, each in its smallest cell, at chemical potentials midway between those of the film's equilibria with its two neighbouring solids.", "dft": "Plane-wave PAW DFT in our DFT code. Each adsorbed fragment and each step was calculated alone on a slab about 11 to 14 Å wide. Learned potentials proposed poses and paths, and rev-vdW-DF2 gave the structures and the adsorbates' harmonic vibrations. r²SCAN+rVV10, optB88-vdW and RPBE are single points on those. optB88-vdW is close kin to rev-vdW-DF2, so their agreement shows little. RPBE has no dispersion, and can leave a molecule unbound on those structures, which acts as a false barrier to its landing, so its kinetics means little for bulky precursors.", "network": "The steps were listed by rule: the loss of each ligand, the scissions of small fragments, chosen transfers of H and of ligands, and the ways to volatile products. A step outside that list may be faster. A metal complex or silane that any of our cycles doses is taken only in the pose in which it lands, even where a step makes it on the face. Some have a form that is lower by 0.2 to about 2 eV, so such a step can be far too slow. No step here joins C* to C2*, which can matter. ", "rates": "Harmonic transition-state theory, on the adsorbates' own modes less a saddle's lowest, with those under 50 cm⁻¹ raised to that, and ideal gases with their full entropy. There's no tunnelling, and equivalent paths count once. Diffusion and a molecule's landing in its adsorbed state are assumed to have no barrier. An atom joins or leaves a solid, with no barrier, as a bare adatom. On a flat face a lone one usually lies well above the solid, so the last ligand may leave more easily at a real step or island. A metal atom can also do so with one of the face's O, as at a kink, and in a further run with one halogen. Either can give etching, which may or may not be real. Where DFT's layers of a compound film's own elements, or of Al or Zn, gather into islands, atoms also pass straight between those and the solids, which can speed etching as well as growth, though a step's values are a lone adatom's. Other atoms first have to leave theirs.", "simulation": "Our own mean-field rate equations, with 15 sites a nm² and nothing fitted to measurements, ran from the clean face for up to 100 cycles. Residues can go on building up for thousands, so even a growth that isn't marked as still changing may later fall, or stop. By-products never return, one with a metal, Si or B but no C or H leaves no faster than its vapour pressure in that functional allows (where it isn't also a reactant, and the calculated solids and 100 Pa of O2 can make it up; RPBE's is often many powers of ten above the others', and can give false etching), and the face keeps its structure. In a cycle, residues stay on top and block the face, and a solid that their chemical potentials favour is only noted. The precursor was also run by itself, on the steps that all its cycles on this face share, and once more with its metal's carbides, nitrides, oxides and phosphides free to grow and one atomic layer of the film within reach. Any carbon of its own can also become graphite, with no barrier, in a third such run, and in no other. In those three its own O, and its N except on a nitride, are crowded as its other fragments are. No other solid has a surface of its own, so the model can miss the growth of an oxide that ends a real window. The cycles ended sooner only where they repeated exactly, or were very slow to integrate. Any others are marked as still changing if their deposit varied by over 5% plus 0.005 atoms a nm² in the last 30, unless they swing. A swing's mean can depend on the time steps. The metal and each calculated compound of the film's two elements can grow, with no barrier to nucleation or to mixing, though a bare metal atom reaches a compound only through its pure solid, and one atomic layer of the earlier film can react in each cycle, or in the whole of a reactant's run by itself. Many windows rest on that depth. Si or B that nothing takes up stays adsorbed, so its dose limits itself by assumption. Bare foreign adatoms that are under 1e-20 a site name no solid, unless the face also holds islands of them, or bare carbon chains.", "crowding": "A fragment's binding weakens as in DFT's layers of it, or of one with the same two or more atoms other than H, and steeply beyond the densest, which a small cell can make too sharp for a large ligand. Any other, and NH3, is raised by the layer's spreading pressure times its van der Waals footprint, and if it's volatile by at most its binding. Any attraction in DFT's layers is left out, unless single atoms gather into islands. A gas with a calculated vapour pressure counts as volatile above 1e-4 Pa, a sharp switch that can itself start or stop the growth. Only this cycle's own layers lend their curves, so another cycle on this face may crowd the same fragment differently. A molecule that may lie on top of the layer takes almost no room, so one that evaporates slowly can pile up past a layer. A metal complex's saddle is raised as its reactants are, and any other by the mean of its two sides. There are no hydrogen bonds between unlike species, so NH3 and H2O are hindered too much. In 5678 of our rev-vdW-DF2 calculations of a fragment or a saddle in a layer of another, made after this rule was chosen, the mean rise was 0.52 eV, and 0.80 eV by this rule, whose mean error was 0.50 eV (77% of the rises' mean size). 40% of those layers were of O, CO, Cl or F, and 75% on pure metals. A full layer can jam, since a step's products need their whole size in it, which can give a false lack of growth. Growth can be very sensitive to those sizes: making one residue 7% smaller cut one cycle's a hundredfold, and giving fragments that differ only in H their own sizes, in place of one, moved some onsets by over 200 K, in several functionals alike. The model also assumes that H crowds only H, that bare metal atoms crowd only each other, that a co-reactant's own O, N, halogen, Si, B, Al or Zn species crowd only each other (but for O beside a halide or oxide precursor), and that all the rest crowd each other. In DFT's layers those groups do crowd each other. The assumption stands in for a real layer's defects and for reactions on top of it, so the groups' amounts can add up to more than a real face holds. One further run has a single group."}, "checks_against_measurements": ["This model missed our pass mark against published processes (70% of each outcome right, and temperatures within 50 K, better than guessing their median and 75% in order). So did an earlier version, whose cases guided its changes. It ran at its own doses, on flat faces, and is fitted to no case, but wasn't built blind to any. Growth counted, self-limited or not, at any temperature that the paper tried, unless one foreign solid stayed favoured. The figures are rev-vdW-DF2's. Its new cases are too few for a pass. Of 6 processes that grew the metal, it grew it in 3, but all of those are just old cases with one more dose. In 6 that grew an oxide or a nitride, it grew no metal, but nothing else either. For 7 precursors, its temperatures of decomposition were a mean 219 K from the published ones (42% of the absolute temperature; +162 K with its sign), or 120 K (23%; +40 K) if their carbon can become graphite, against 85 K for guessing their median. Many of the published ones are only upper bounds, and one is disputed. On the old cases, which are no test of the changes, it grew the metal in 19 of the 24 that did (RPBE in 4, and rev-vdW-DF2 in 2 if every adsorbate crowds every other), and wrongly in 3 of the 11 that didn't. It was off by 78 K (16%; +58 K) in 18 lowest reported temperatures of growth, against 47 K for guessing, and by 267 K (50%; +255 K) in 8 of decomposition, or 126 K (24%; +37 K) with graphite, against 86 K. Temperatures outside 50 to 650 °C count as those ends, and without graphite 9 of the 15 precursors didn't decompose below 650 °C. Most of the processes that grew the metal burn the ligands of Ru, Rh or Ir, and none confirms the model's growth from a chloride, or of a silicide or an aluminide.", "The model also missed our pass mark on published processes for Co, Cu, Ni, Pt, W and four nitrides, with no silicide or aluminide among them. They were listed beforehand, but the model was then changed after runs on closely related cycles, and a few weren't calculated. In rev-vdW-DF2 it grew the metal in 13 of 15 that did (7 if every adsorbate crowds every other, and 4 in RPBE), though two of those were only a Cu precursor's own decomposition. The count stayed at 13 until more of nitrogen's steps were added, which made it 14, but that came after these results had been seen, so the gain is no test. It grew the metal in just 2 of 12 more that had been set aside as poorer tests. It grew a conducting nitride in 2 of 10 that did, and only from 450 °C. Of 28 that gave an oxide, another nitride or nothing, it wrongly grew the conductor in 11 (4 with that crowding), and nothing in 14. With O₂ or O₃ as the only co-reactant, all 12 processes of Co, Cu, Ni and W really gave oxides, but it gave the metal in 7. It was off by a mean 122 K (23% of the absolute temperature; +89 K with its sign) in 11 lowest reported temperatures of growth, most of all on the nitrides, against 79 K for guessing their median. In 11 temperatures of decomposition, many only bounds and none on Cu or Ni, it was off by 264 K (51%; +264 K), or 135 K (26%; +84 K) with graphite, against 66 K. Those figures count as 650 °C the 2 that didn't grow below that, and the 7 that didn't decompose (1 with graphite).", "Against the tabulated enthalpies of 26 whole reactions of 12 precursors (halides, carbonyls and RuO₄), for each molecule of precursor, the mean absolute error was 1.57 eV (47% of the mean size) in rev-vdW-DF2, 1.59 (47%) in r²SCAN+rVV10, 1.94 (57%) in optB88-vdW and 1.76 (52%) in RPBE. Every one was too far uphill in every method, so the methods' spread doesn't show this error. VASP repeated three of them in all but RPBE, and was a further 0.05 to 0.36 eV uphill (2% to 13% of the error). In rev-vdW-DF2, 93 differences between them of over 0.3 eV (5.1 on average) were 15% off, and 95% had the right sign. So rev-vdW-DF2 missed our pass mark (0.5 eV and 15%). For 3 that burn two precursors' ligands, the mean absolute error was 5.53 eV (8.9% of the mean size) in rev-vdW-DF2, 4.46 (7.1%) in r²SCAN+rVV10, 5.67 (9.1%) in optB88-vdW and 4.88 (7.8%) in RPBE. So rev-vdW-DF2 missed our pass mark (the same).", "Against 15 barriers of small molecules on Ru, Rh, Ir and NiAl, derived from measurements (three are those of functionals that match molecular beams, one of them RPBE), the mean absolute error was 0.41 eV (46% of the mean size) in rev-vdW-DF2, 0.50 (55%) in r²SCAN+rVV10, 0.35 (39%) in optB88-vdW and 0.16 (18%) in RPBE. On average rev-vdW-DF2 put the 7 from the gas 0.56 eV (77%) too low, the 5 splittings on the surface 0.29 eV (31%) too low and the 3 recombinations 0.28 eV (22%) too high. In rev-vdW-DF2, 29 differences between them of over 0.2 eV (0.87 on average) were 58% off, and 86% had the right sign. So rev-vdW-DF2 missed our pass mark (0.2 eV and 25%, with differences under 50% off and 85% right in sign). RPBE met it. Trends between faces are barely tested. No measured case had a halogen, a precursor or a large ligand, or was on Mo or a silicide.", "Against 9 binding energies of H, O and small molecules on Ru, Rh and Ir, derived from measurements, the mean absolute error was 0.33 eV (29% of the mean size) in rev-vdW-DF2, 0.49 (43%) in r²SCAN+rVV10, 0.33 (29%) in optB88-vdW and 0.29 (25%) in RPBE. In rev-vdW-DF2, all of them were too strong. RPBE's error is mostly that of NH₃ and two alkanes, which it binds too weakly or not at all. In rev-vdW-DF2, 7 differences between them of over 0.2 eV (0.61 on average) were 25% off, and 100% had the right sign. So rev-vdW-DF2 missed our pass mark (0.2 eV and 25%, with differences under 50% off and 85% right in sign). Trends between faces are barely tested. No measured case had a halogen, a precursor or a large ligand, or was on Mo or a compound."], "this_network": {"fragments": 51, "steps": {"with a saddle": 78, "with no saddle on their lowest proposed path": 1, "with an estimated top": 2, "dropped, since a fragment of theirs falls apart by itself": 1}, "layers": 12}, "how_steps_are_given": "Each functional's list is the reaction energy and the barrier (electronic, in eV), and log10 of the rate constant per second at 200, 300 and 400 °C. All are for the bare face, and count from reactants that lie apart, so crowding changes them. A rate is the constant times each reactant's coverage, and a landing's is for one site at its dose's pressure. The bonds and the prefactor are rev-vdW-DF2's, and the prefactor goes with the electronic barrier at 300 °C. The lists of fastest steps rank only scissions, chosen transfers and desorption, and not additions or most other reverse steps, which may be faster.", "cycle": {"simulation": "rev-vdW-DF2's at 350 °C", "outcome": "self-limited growth, with solid SiC favoured", "its last cycle's balance for each Ti atom, to two figures, without traces but with side reactions, which an endless supply of gas can make huge": "3.6 Ti(CH3)Cl3(g) + 2.3 SiH4(g) → TiSi2(s) + 2.5 TiCl4(g) + 0.083 TiCl3(g) + 0.26 SiCl2(g) + 1.8 C2H4(g) + 6.3 H2(g)", "route": "One closed route along that cycle's net flows, for one unit of TiSi2. Others run beside it, so its net reaction needn't be the balance. On balance this route takes up no H2.", "net": {"reaction": "4 Ti(CH3)Cl3(g) + 2 SiH4(g) → TiSi2(s) + 3 TiCl4(g) + 2 C2H4(g) + 6 H2(g)", "electronic energy, and free energy at 200, 300 and 400 °C with each gas at 1 bar, in eV": {"rev-vdW-DF2": [-0.04, -2.68, -3.15, -3.62], "r²SCAN+rVV10": [0.68, -1.95, -2.42, -2.89], "optB88-vdW": [0.44, -2.19, -2.66, -3.14], "RPBE": [0.57, -2.07, -2.53, -3.01]}, "agreement": "The functionals agree on the sign at 300 °C, where they differ by up to 0.73 eV, or 27% of its mean size.", "by_other_methods": {"about": "Enthalpy at 298 K, partly from measurement. The gases and the solid's free atoms are in each method, in Gaussians, with rev-vdW-DF2's vibrations. The atoms condense by their elements' measured enthalpies of sublimation (CRC Handbook, 2000), and a compound forms from its elements in rev-vdW-DF2. It has no spin–orbit coupling, whose lowering of a heavy atom would put deposition further downhill. No rate or simulation uses it. Against the tabulated enthalpies of 12 reductions of gaseous halides and oxides by H₂, the mean absolute error was 0.46 eV (20% of the mean size) in ωB97M-V, 0.55 (23%) in ωB97M(2) and 0.35 (15%) in CCSD(T). So ωB97M-V missed our pass mark (0.5 eV and 15%). On the 26 reactions by which the slabs' methods were checked, the mean absolute error was 0.72 eV (21% of the mean size) in ωB97M-V, 0.85 (25%) in ωB97M(2) and 0.32 (9.4%) in CCSD(T). On the 3 that burn ligands, the mean absolute error was 1.68 eV (2.7% of the mean size) in ωB97M-V, 1.68 (2.7%) in ωB97M(2) and 0.32 (2.1%) in CCSD(T) (on the 1 that gave a value). No scored case had Rh or Ir.", "enthalpy_at_25_°C_eV": {"CCSD(T)": -0.35, "ωB97M-V": -0.24, "ωB97M(2)": -0.42}}}, "doses": [{"dose": "Ti(CH3)Cl3", "sum": "4 Ti(CH3)Cl3(g) + 2 Si* → TiSi2(s) + 3 TiCl4(g) + 6 H2(g) + 2 C2*", "steps": [{"step": "Ti(CH3)Cl3(g) → Ti(CH3)Cl3*", "times": "4", "rev-vdW-DF2": [-0.45, 0.0, 3.8, 3.8, 3.7], "r²SCAN+rVV10": [-0.47, 0.0, 3.8, 3.8, 3.7], "optB88-vdW": [-0.57, 0.0, 3.8, 3.8, 3.7], "RPBE": [0.28, 0.28, -3.0, -2.2, -1.6]}, {"step": "Ti(CH3)Cl3* → Ti(CH3)Cl2* + Cl*", "times": "4", "note": "Its top is the highest of several saddles.", "rev-vdW-DF2": [-1.47, 0.13, 10.9, 11.1, 11.3], "r²SCAN+rVV10": [-1.61, 0.14, 10.8, 11.0, 11.2], "optB88-vdW": [-1.28, 0.14, 10.8, 11.0, 11.2], "RPBE": [-0.46, 0.36, 8.4, 9.1, 9.5], "bonds_at_the_saddle": "Ti–Cl 2.25 Å", "log10_prefactor": 12.2}, {"step": "Ti(CH3)Cl2* → TiCl2* + CH3*", "times": "4", "rev-vdW-DF2": [-0.71, 0.25, 10.7, 11.1, 11.4], "r²SCAN+rVV10": [-0.74, 0.27, 10.4, 10.9, 11.2], "optB88-vdW": [-0.63, 0.23, 10.8, 11.2, 11.5], "RPBE": [-0.91, 0.0, 13.0, 13.1, 13.1], "bonds_at_the_saddle": "Ti–C 3.02 Å", "log10_prefactor": 13.3}, {"step": "TiCl2* → TiCl* + Cl*", "rev-vdW-DF2": [-0.32, 0.29, 9.6, 10.2, 10.5], "r²SCAN+rVV10": [-0.4, 0.14, 11.2, 11.5, 11.7], "optB88-vdW": [-0.3, 0.27, 9.9, 10.4, 10.7], "RPBE": [-0.35, 0.02, 12.5, 12.6, 12.6], "bonds_at_the_saddle": "Ti–Cl 3.16 Å", "log10_prefactor": 12.7}, {"step": "TiCl* → Ti* + Cl*", "rev-vdW-DF2": [0.67, 1.21, -0.9, 1.4, 2.9], "r²SCAN+rVV10": [0.66, 1.35, -2.4, 0.1, 1.9], "optB88-vdW": [0.74, 1.2, -0.8, 1.4, 3.0], "RPBE": [0.89, 1.53, -4.3, -1.5, 0.5], "bonds_at_the_saddle": "Ti–Cl 2.95 Å", "log10_prefactor": 12.0}, {"step": "TiCl2* + Cl* → TiCl3*", "times": "3", "rev-vdW-DF2": [0.18, 0.63, 5.9, 7.1, 7.9], "r²SCAN+rVV10": [0.18, 0.71, 5.0, 6.3, 7.3], "optB88-vdW": [0.02, 0.45, 7.8, 8.6, 9.2], "RPBE": [0.4, 0.49, 7.4, 8.3, 9.0], "bonds_at_the_saddle": "Ti–Cl 3.35 Å", "log10_prefactor": 12.6}, {"step": "TiCl3* + Cl* → TiCl4*", "times": "3", "rev-vdW-DF2": [1.39, 1.39, -0.5, 2.0, 3.7], "r²SCAN+rVV10": [1.55, 1.55, -1.8, 0.9, 2.8], "optB88-vdW": [1.29, 1.31, -0.1, 2.3, 4.0], "RPBE": [0.34, 0.88, 4.5, 6.1, 7.2], "bonds_at_the_saddle": "Ti–Cl 2.37 Å", "log10_prefactor": 14.3}, {"step": "TiCl4* → TiCl4(g)", "times": "3", "rev-vdW-DF2": [0.44, 0.44, 11.6, 12.2, 12.6], "r²SCAN+rVV10": [0.45, 0.45, 11.5, 12.1, 12.5], "optB88-vdW": [0.56, 0.56, 10.3, 11.2, 11.7], "RPBE": [-0.24, 0.0, 13.0, 13.1, 13.1], "log10_prefactor": 16.1}, {"step": "CH3* → CH2* + H*", "times": "4", "rev-vdW-DF2": [0.42, 0.92, 4.4, 5.9, 6.9], "r²SCAN+rVV10": [0.42, 1.0, 3.5, 5.1, 6.3], "optB88-vdW": [0.41, 0.94, 4.1, 5.7, 6.7], "RPBE": [0.51, 1.01, 3.4, 5.1, 6.2], "bonds_at_the_saddle": "C–H 1.79 Å", "log10_prefactor": 13.9}, {"step": "CH2* → CH* + H*", "times": "4", "rev-vdW-DF2": [-0.33, 0.75, 6.2, 7.3, 8.2], "r²SCAN+rVV10": [-0.45, 0.84, 5.2, 6.6, 7.5], "optB88-vdW": [-0.29, 0.82, 5.4, 6.8, 7.7], "RPBE": [-0.23, 0.87, 4.9, 6.3, 7.3], "bonds_at_the_saddle": "C–H 1.64 Å", "log10_prefactor": 14.0}, {"step": "Ti* → Ti(s)", "reaction_energy_eV": {"rev-vdW-DF2": 0.47, "r²SCAN+rVV10": 0.6, "optB88-vdW": 0.43, "RPBE": 0.49}}, {"step": "1/2 Ti(s) + Si* → 1/2 TiSi2(s)", "times": "2", "reaction_energy_eV": {"rev-vdW-DF2": -0.81, "r²SCAN+rVV10": -0.82, "optB88-vdW": -0.71, "RPBE": -0.78}}, {"step": "2 H* → H2*", "times": "6", "note": "Its top is the highest of several saddles.", "rev-vdW-DF2": [0.77, 0.95, 3.6, 5.5, 6.8], "r²SCAN+rVV10": [0.99, 1.16, 1.5, 3.7, 5.3], "optB88-vdW": [0.72, 0.92, 4.0, 5.9, 7.1], "RPBE": [0.57, 0.84, 4.9, 6.5, 7.7], "bonds_at_the_saddle": "H–H 0.77 Å", "log10_prefactor": 13.9}, {"step": "H2* → H2(g)", "times": "6", "rev-vdW-DF2": [0.05, 0.05, 11.1, 11.0, 11.0], "r²SCAN+rVV10": [0.04, 0.04, 11.2, 11.1, 11.0], "optB88-vdW": [0.06, 0.06, 11.0, 10.9, 10.9], "RPBE": [-0.01, 0.0, 11.7, 11.5, 11.4], "log10_prefactor": 11.5}, {"step": "CHC* → C2* + H*", "times": "4", "rev-vdW-DF2": [0.37, 1.25, 1.1, 3.2, 4.7], "r²SCAN+rVV10": [0.26, 1.29, 0.8, 2.9, 4.5], "optB88-vdW": [0.4, 1.29, 0.8, 2.9, 4.5], "RPBE": [0.35, 1.34, 0.1, 2.4, 4.0], "bonds_at_the_saddle": "C–H 1.50 Å", "log10_prefactor": 14.2}, {"step": "C2* → 2 C*", "times": "2", "rev-vdW-DF2": [-0.84, 0.88, 4.4, 6.0, 7.1], "r²SCAN+rVV10": [-0.97, 0.98, 3.3, 5.1, 6.4], "optB88-vdW": [-0.97, 0.83, 4.9, 6.4, 7.5], "RPBE": [-0.67, 1.02, 2.9, 4.7, 6.0], "bonds_at_the_saddle": "C–C 1.94 Å", "log10_prefactor": 13.7}, {"step": "CH* + C* → CHC*", "times": "4", "rev-vdW-DF2": [0.67, 1.46, -2.6, 0.1, 2.0], "r²SCAN+rVV10": [0.9, 1.62, -4.4, -1.4, 0.7], "optB88-vdW": [0.71, 1.52, -3.3, -0.5, 1.5], "RPBE": [0.62, 1.4, -2.0, 0.6, 2.4], "bonds_at_the_saddle": "C–C 1.98 Å", "log10_prefactor": 12.9}]}, {"dose": "SiH4", "sum": "2 SiH4(g) → 4 H2(g) + 2 Si*", "steps": [{"step": "SiH4(g) → SiH4*", "times": "2", "rev-vdW-DF2": [-0.22, 0.0, 5.0, 4.8, 4.7], "r²SCAN+rVV10": [-0.21, 0.0, 4.9, 4.8, 4.7], "optB88-vdW": [-0.21, 0.0, 4.9, 4.7, 4.6], "RPBE": [0.32, 0.32, -0.7, 0.1, 0.7]}, {"step": "SiH4* → SiH3* + H*", "times": "2", "rev-vdW-DF2": [-1.15, 0.08, 12.1, 12.1, 12.1], "r²SCAN+rVV10": [-1.35, 0.06, 12.3, 12.3, 12.3], "optB88-vdW": [-1.08, 0.15, 11.4, 11.5, 11.6], "RPBE": [-1.04, 0.13, 11.5, 11.7, 11.8], "bonds_at_the_saddle": "Si–H 1.80 Å", "log10_prefactor": 12.8}, {"step": "SiH3* → SiH2* + H*", "times": "2", "rev-vdW-DF2": [-0.03, 0.55, 7.9, 8.8, 9.4], "r²SCAN+rVV10": [-0.17, 0.63, 7.0, 8.1, 8.9], "optB88-vdW": [0.05, 0.58, 7.6, 8.6, 9.2], "RPBE": [0.04, 0.59, 7.4, 8.4, 9.1], "bonds_at_the_saddle": "Si–H 2.31 Å", "log10_prefactor": 13.6}, {"step": "SiH2* → SiH* + H*", "times": "2", "rev-vdW-DF2": [-0.49, 0.2, 11.7, 12.0, 12.3], "r²SCAN+rVV10": [-0.51, 0.33, 10.4, 10.9, 11.3], "optB88-vdW": [-0.42, 0.29, 10.8, 11.3, 11.6], "RPBE": [-0.53, 0.17, 12.0, 12.3, 12.5], "bonds_at_the_saddle": "Si–H 2.15 Å", "log10_prefactor": 13.8}, {"step": "SiH* → Si* + H*", "times": "2", "rev-vdW-DF2": [0.02, 0.42, 8.8, 9.5, 10.0], "r²SCAN+rVV10": [-0.03, 0.46, 8.4, 9.2, 9.7], "optB88-vdW": [-0.03, 0.39, 9.2, 9.8, 10.2], "RPBE": [0.08, 0.49, 8.1, 8.9, 9.5], "bonds_at_the_saddle": "Si–H 2.14 Å", "log10_prefactor": 13.2}, {"step": "2 H* → H2*", "times": "4", "values": "as above"}, {"step": "H2* → H2(g)", "times": "4", "values": "as above"}]}, {"dose": "H2", "sum": "4 H2(g) + 2 C2* → 2 C2H4(g)", "steps": [{"step": "H2(g) → H2*", "times": "4", "rev-vdW-DF2": [-0.05, 0.0, 5.8, 5.7, 5.7], "r²SCAN+rVV10": [-0.04, 0.0, 5.8, 5.7, 5.7], "optB88-vdW": [-0.06, 0.0, 5.8, 5.7, 5.7], "RPBE": [0.01, 0.01, 5.8, 5.7, 5.7]}, {"step": "H2* → 2 H*", "times": "4", "note": "Its top is the highest of several saddles.", "rev-vdW-DF2": [-0.77, 0.18, 8.2, 8.5, 8.7], "r²SCAN+rVV10": [-0.99, 0.16, 8.4, 8.7, 8.9], "optB88-vdW": [-0.72, 0.2, 8.0, 8.4, 8.6], "RPBE": [-0.57, 0.27, 7.2, 7.7, 8.1], "bonds_at_the_saddle": "H–H 0.77 Å", "log10_prefactor": 10.1}, {"step": "C2* + H* → CHC*", "times": "2", "rev-vdW-DF2": [-0.37, 0.89, 4.1, 5.8, 6.9], "r²SCAN+rVV10": [-0.26, 1.03, 2.7, 4.5, 5.9], "optB88-vdW": [-0.4, 0.88, 4.2, 5.8, 6.9], "RPBE": [-0.35, 0.99, 3.0, 4.9, 6.1], "bonds_at_the_saddle": "C–H 1.50 Å", "log10_prefactor": 13.6}, {"step": "CHC* + H* → C2H2*", "times": "2", "rev-vdW-DF2": [-0.1, 0.41, 8.8, 9.5, 10.0], "r²SCAN+rVV10": [-0.15, 0.45, 8.3, 9.1, 9.7], "optB88-vdW": [-0.12, 0.44, 8.4, 9.2, 9.7], "RPBE": [-0.25, 0.41, 8.7, 9.5, 10.0], "bonds_at_the_saddle": "C–H 1.56 Å", "log10_prefactor": 13.1}, {"step": "C2H2* + H* → CH2CH*", "times": "2", "rev-vdW-DF2": [-0.15, 0.59, 7.4, 8.4, 9.1], "r²SCAN+rVV10": [-0.08, 0.7, 6.2, 7.4, 8.3], "optB88-vdW": [-0.19, 0.65, 6.8, 7.9, 8.7], "RPBE": [-0.23, 0.67, 6.5, 7.7, 8.5], "bonds_at_the_saddle": "C–H 1.62 Å", "log10_prefactor": 13.6}, {"step": "CH2CH* + H* → C2H4*", "times": "2", "rev-vdW-DF2": [0.06, 0.88, 4.0, 5.6, 6.6], "r²SCAN+rVV10": [0.03, 0.93, 3.5, 5.1, 6.2], "optB88-vdW": [0.07, 0.98, 3.0, 4.7, 5.9], "RPBE": [-0.07, 0.98, 3.0, 4.7, 5.9], "bonds_at_the_saddle": "C–H 1.60 Å", "log10_prefactor": 13.3}, {"step": "C2H4* → C2H4(g)", "times": "2", "rev-vdW-DF2": [1.18, 1.18, 4.8, 6.9, 8.3], "r²SCAN+rVV10": [1.41, 1.41, 2.4, 4.9, 6.6], "optB88-vdW": [1.13, 1.13, 5.4, 7.4, 8.7], "RPBE": [0.52, 0.52, 11.9, 12.7, 13.1], "log10_prefactor": 17.3}]}]}, "competing_reactions": {"fastest_steps_of_each_reactant_and_ligand": {"Ti(CH3)Cl3*": [{"step": "Ti(CH3)Cl3* → Ti(CH3)Cl3(g)", "rev-vdW-DF2": [0.45, 0.45, 12.1, 12.7, 13.1], "r²SCAN+rVV10": [0.47, 0.47, 11.8, 12.4, 12.9], "optB88-vdW": [0.57, 0.57, 10.7, 11.6, 12.1], "RPBE": [-0.28, 0.0, 13.0, 13.1, 13.1], "log10_prefactor": 16.6}, {"step": "Ti(CH3)Cl3* → Ti(CH3)Cl2* + Cl*", "values": "as above"}, {"step": "Ti(CH3)Cl3* + H* → TiCl3* + CH4*", "note": "Its top is the highest of several saddles.", "rev-vdW-DF2": [-1.47, 0.21, 9.1, 9.5, 9.7], "r²SCAN+rVV10": [-1.43, 0.3, 8.1, 8.6, 9.0], "optB88-vdW": [-1.42, 0.41, 6.9, 7.7, 8.2], "RPBE": [-0.85, 0.93, 1.4, 3.1, 4.3], "bonds_at_the_saddle": "Ti–C 2.21 Å, C–H 1.55 Å", "log10_prefactor": 11.3}], "SiH4*": [{"step": "SiH4* → SiH4(g)", "rev-vdW-DF2": [0.22, 0.22, 13.0, 13.1, 13.1], "r²SCAN+rVV10": [0.21, 0.21, 13.0, 13.1, 13.1], "optB88-vdW": [0.21, 0.21, 13.0, 13.1, 13.1], "RPBE": [-0.32, 0.0, 13.0, 13.1, 13.1], "log10_prefactor": 15.0}, {"step": "SiH4* → SiH3* + H*", "values": "as above"}, {"step": "SiH4* + Cl* → SiH3* + HCl*", "note": "Its top is the highest of several saddles.", "rev-vdW-DF2": [0.51, 0.98, 3.2, 4.9, 6.0], "r²SCAN+rVV10": [0.52, 1.01, 2.9, 4.6, 5.8], "optB88-vdW": [0.55, 1.08, 2.2, 4.0, 5.3], "RPBE": [0.27, 0.91, 4.0, 5.5, 6.5], "bonds_at_the_saddle": "Si–H 2.18 Å, H–Cl 1.64 Å", "log10_prefactor": 13.5}], "H2*": [{"step": "H2* → H2(g)", "values": "as above"}, {"step": "H2* → 2 H*", "values": "as above"}, {"step": "H2* + Cl* → HCl* + H*", "rev-vdW-DF2": [0.89, 1.4, -4.9, -2.3, -0.6], "r²SCAN+rVV10": [0.87, 1.47, -5.5, -2.9, -1.0], "optB88-vdW": [0.91, 1.44, -5.2, -2.6, -0.8], "RPBE": [0.74, 1.49, -5.7, -3.0, -1.2], "bonds_at_the_saddle": "H–H 0.86 Å, H–Cl 1.77 Å", "log10_prefactor": 10.0}], "CH3*": [{"step": "CH3* → CH2* + H*", "values": "as above"}, {"step": "CH3* → CH3(g)", "rev-vdW-DF2": [2.7, 2.7, -11.0, -6.2, -2.9], "r²SCAN+rVV10": [2.68, 2.68, -10.7, -6.0, -2.7], "optB88-vdW": [2.64, 2.64, -10.3, -5.7, -2.4], "RPBE": [2.16, 2.16, -5.2, -1.4, 1.2], "log10_prefactor": 17.6}]}, "the_precursor_alone": {"about": "One dose and purge of the precursor on the clean face at 400 °C, in rev-vdW-DF2's simulation.", "gases_given_off_less_taken_up_per_nm2": {"H2(g)": 6.2, "Ti(CH3)Cl3(g)": -4.1, "TiCl4(g)": 3.0, "TiCl3(g)": 0.13, "SiCl2(g)": 0.0065, "HCl(g)": 0.0057}, "left_on_each_nm2": {"Si*": 3.8, "C*": 3.5, "C2*": 0.3}, "one_of_its_routes": "1/4 TiSi2(s) + Ti(CH3)Cl3(g) → 1/2 TiSi(s) + 3/4 TiCl4(g) + 3/2 H2(g) + C*", "steps": [{"step": "Ti(CH3)Cl3(g) → Ti(CH3)Cl3*", "values": "as above"}, {"step": "Ti(CH3)Cl3* → Ti(CH3)Cl2* + Cl*", "values": "as above"}, {"step": "Ti(CH3)Cl2* → TiCl2* + CH3*", "values": "as above"}, {"step": "TiCl2* → TiCl* + Cl*", "times": "1/4", "values": "as above"}, {"step": "TiCl* → Ti* + Cl*", "times": "1/4", "values": "as above"}, {"step": "TiCl2* + Cl* → TiCl3*", "times": "3/4", "values": "as above"}, {"step": "TiCl3* + Cl* → TiCl4*", "times": "3/4", "values": "as above"}, {"step": "TiCl4* → TiCl4(g)", "times": "3/4", "values": "as above"}, {"step": "CH3* → CH2* + H*", "values": "as above"}, {"step": "CH2* → CH* + H*", "values": "as above"}, {"step": "CH* → C* + H*", "rev-vdW-DF2": [0.19, 1.5, -1.5, 1.1, 2.9], "r²SCAN+rVV10": [0.19, 1.67, -3.3, -0.5, 1.6], "optB88-vdW": [0.15, 1.51, -1.6, 1.0, 2.8], "RPBE": [0.3, 1.57, -2.3, 0.4, 2.3], "bonds_at_the_saddle": "C–H 1.61 Å", "log10_prefactor": 14.2}, {"step": "2 H* → H2*", "times": "3/2", "values": "as above"}, {"step": "H2* → H2(g)", "times": "3/2", "values": "as above"}, {"step": "Ti* → Ti(s)", "times": "1/4", "values": "as above"}, {"step": "TiSi2(s) → TiSi(s) + Si*", "times": "1/2", "reaction_energy_eV": {"rev-vdW-DF2": 0.1, "r²SCAN+rVV10": 0.0, "optB88-vdW": -0.03, "RPBE": 0.07}}, {"step": "1/2 Ti(s) + Si* → 1/2 TiSi2(s)", "times": "1/2", "values": "as above"}]}, "by_thermodynamics": {"about": "Each reactant's most favourable overall reaction by itself or with the film, whatever its rate, among the calculated solids and this network's gases, by rev-vdW-DF2's free energy at 300 °C.", "Ti(CH3)Cl3": {"reaction": "1/4 TiSi2(s) + Ti(CH3)Cl3(g) → 1/2 SiC(s) + 1/2 TiC(s) + 3/4 TiCl4(g) + 3/2 H2(g)", "electronic energy, and free energy at 200, 300 and 400 °C with each gas at 1 bar, in eV": {"rev-vdW-DF2": [-0.47, -1.2, -1.3, -1.4], "r²SCAN+rVV10": [-0.39, -1.12, -1.22, -1.32], "optB88-vdW": [-0.52, -1.25, -1.35, -1.45], "RPBE": [0.02, -0.71, -0.81, -0.91]}, "agreement": "The functionals agree on the sign at 300 °C, where they differ by up to 0.54 eV, or 46% of its mean size."}, "SiH4": {"reaction": "SiH4(g) → Si(s) + 2 H2(g)", "electronic energy, and free energy at 200, 300 and 400 °C with each gas at 1 bar, in eV": {"rev-vdW-DF2": [-0.24, -0.74, -0.84, -0.94], "r²SCAN+rVV10": [-0.18, -0.69, -0.78, -0.88], "optB88-vdW": [-0.2, -0.7, -0.8, -0.9], "RPBE": [0.0, -0.51, -0.6, -0.7]}, "agreement": "The functionals agree on the sign at 300 °C, where they differ by up to 0.24 eV, or 32% of its mean size."}, "H2": "none"}, "decomposition_in_the_gas": {"method": "Single points in Gaussian bases in our DFT code, on PBE0-D3(BJ) structures, for the single steps that a search with the learned potential OrbMol-v2 found likeliest. Saddles have transition-state theory's rates, and bonds that break without one a ceiling, from rejoining at every collision. The rates are for 10 Pa of the vapour in 100 Pa of N2, and are forward ones alone, so less is lost where the products rejoin. Surfaces, chains and routes of several steps aren't counted, and can be far faster. Against 5 measured rates of silanes' and aluminium alkyls' eliminations at high pressure, the rates were off by a mean factor of 18.1 in ωB97M-V, 19.8 in PBE0-D3(BJ) and 86.0 in r²SCAN-D4. As free-energy barriers, in ωB97M-V, 8 differences between them of over 0.2 eV (0.68 on average) were 29% off, and 100% had the right sign. So ωB97M-V missed our pass mark (tenfold, with differences under 50% off and 85% right in sign). No transition metal's rate was checked, nor the slowing at low pressure. These rates aren't in the simulation.", "Ti(CH3)Cl3": {"fastest_at_400_°C": "Ti(CH3)Cl3 → TiCl3 + CH3", "log10 of a ceiling on the calculated channels' forward rate per second at 200, 300 and 400 °C": {"ωB97M-V": [-5.4, -1.9, 0.3], "PBE0-D3(BJ)": [-5.9, -2.3, 0.0], "r²SCAN-D4": [-7.2, -3.2, -0.7], "ωB97M(2)": [-7.0, -3.1, -0.6], "CCSD(T)": [-7.2, -3.2, -0.7]}}, "SiH4": {"fastest_at_400_°C": "SiH4 → SiH2 + H2", "doubts": ["This molecule is one of the check's. At 837 °C and high pressure, ωB97M-V's rate for single molecules is 7.4 times too slow."], "log10 of the calculated channels' forward rate per second at 200, 300 and 400 °C": {"ωB97M-V": [-13.9, -9.4, -6.3], "PBE0-D3(BJ)": [-14.8, -10.2, -6.9], "r²SCAN-D4": [-15.2, -10.5, -7.2], "ωB97M(2)": [-14.9, -10.2, -7.0], "CCSD(T)": [-14.4, -9.8, -6.7]}}, "H2": {"fastest_at_400_°C": "H2 → 2 H", "log10 of a ceiling on the calculated channels' forward rate per second at 200, 300 and 400 °C": {"ωB97M-V": [-39.8, -31.6, -25.8], "PBE0-D3(BJ)": [-38.0, -30.1, -24.5], "r²SCAN-D4": [-39.4, -31.3, -25.6], "ωB97M(2)": [-39.8, -31.6, -25.8], "CCSD(T)": [-40.2, -31.9, -26.1]}}}}, "simulated_growth": {"about": "Simulated every 25 °C. Growth is the metal's atoms a nm² in the last cycle, and counts from 0.15. It's unlimited, as in chemical vapour deposition, if it's over 30 or if a dose of the precursor by itself still deposits over a quarter as much after 200 to 1,900 s of it, on the shared steps, which lack any traps or routes that this cycle's add. That deposit may then still be changing, by tenfold or more. What one reactant deposits otherwise is named at about that share, and etching is a net loss of the metal. Such rates assume an endless supply of gas. Self-limited growth needn't be saturated, since the cycle may clear the residues that stop a reactant by itself. A window is where growth is self-limited, the metal's share of the deposit is within 9 at.% of the film's, the precursor doesn't go on depositing with its residues, and no foreign solid is named. One is named only if it's favoured at the end of every dose (in unlimited growth, of the precursor's), among the elements and the incomplete set of compounds, nearly all binary, that were calculated. The face also has to hold over one atom a nm² of each of its foreign elements, even if only in whole ligands, so a solid may be favoured within a window too. Of several, the one that gains most for each of its atoms is named, though another may be more stable. Here the precursor by itself gets up to 2,900 s, which end in up to 600 doses of 2 s. All four functionals put every checked deposition from a halide, a carbonyl or RuO4 too far uphill, by about half of its enthalpy's mean size, so a lack of growth, or etching, may be false even where they agree.", "doubt": "The precursor's carbon has no sink in the model's main runs, so any that stays shuts the face, and limits the growth by assumption. A lack of deposition by the precursor alone, or a window's upper end, is therefore no sign that it's stable. In the other limit, if its carbon can also become graphite with no barrier, which may be too easy, the precursor alone first goes on depositing at 200 °C in rev-vdW-DF2. Only bare C atoms and chains become graphite, so any other fragments can jam the face, and delay that by over 100 K. In optB88-vdW the equations couldn't be integrated at some temperatures up to 400 °C, which count as giving no growth.", "rev-vdW-DF2": {"outcomes": {"50 to 275 °C": "no growth of TiSi2, with solid SiC favoured", "300 to 650 °C": "self-limited growth, with solid SiC favoured"}, "°C": [100, 150, 200, 250, 300, 350, 400], "Ti in a cycle": [0.0051, 0.042, 0.072, 0.11, 0.15, 0.23, 0.5], "Si in a cycle": [0.01, 0.084, 0.14, 0.21, 0.3, 0.47, 1.0], "Ti from the precursor alone, with no sink for its carbon": [0, 0, 0, 0, 0, 0, 0], "Ti from the precursor alone, if its residues can form solids, and its carbon graphite, with no barrier": [0, 0, 0.21, null, 1.2, 1.6, 1.6], "C left in broken ligands by its first dose": [1.4, 1.8, 2.2, 2.9, 3.4, 3.8, 4.1], "at_275_°C_where_the_cycles_give_no_growth": {"left_on_each_nm2": {"Si*": 15, "C*": 3.7}, "most_limiting_step": "Ti(CH3)Cl3* → Ti(CH3)Cl2* + Cl*, in the dose and purge of Ti(CH3)Cl3. Its barrier on the bare face is 0.13 eV. Made ten times faster both ways, it raises the growth a few cycles later from 0.12 to 1.1, the most of 22 tried that pile up no residue. Over the last 20 of 200 more cycles the mean growth is 1.1 with that haste, and 0.12 without."}}, "r²SCAN+rVV10": {"outcomes": {"50 to 475 °C": "no growth of TiSi2, with solid SiC favoured", "500 °C": "self-limited growth, with solid SiC favoured", "525 to 600 °C": "no growth of TiSi2, with solid SiC favoured", "625 to 650 °C": "self-limited growth, with solid SiC favoured"}, "°C": [100, 150, 200, 250, 300, 350, 400], "Ti in a cycle": [0, 0.01, 0.047, 0.077, 0.098, 0.11, 0.11], "Si in a cycle": [0, 0.021, 0.095, 0.15, 0.2, 0.22, 0.22], "Ti from the precursor alone, with no sink for its carbon": [0, 0, 0, 0, 0, 0, 0], "Ti from the precursor alone, if its residues can form solids, and its carbon graphite, with no barrier": [0, 0, 0, 0.16, 0.6, 0.83, 1.1], "C left in broken ligands by its first dose": [1.3, 1.4, 1.7, 2.2, 2.7, 3.2, 3.7], "at_400_°C_where_the_cycles_give_no_growth": {"left_on_each_nm2": {"Si*": 15, "C*": 3.7}, "most_limiting_step": "Ti(CH3)Cl3* → Ti(CH3)Cl2* + Cl*, in the dose and purge of Ti(CH3)Cl3. Its barrier on the bare face is 0.14 eV. Made ten times faster both ways, it raises the growth a few cycles later from 0.11 to 0.53, the most of 20 tried that pile up no residue. Over the last 20 of 200 more cycles the mean growth is 0.53 with that haste, and 0.11 without."}}, "optB88-vdW": {"outcomes": {"50 to 200 °C": "no growth of TiSi2, with solid SiC favoured", "225 °C": "the equations couldn't be integrated", "250 to 300 °C": "no growth of TiSi2, with solid SiC favoured", "325 to 650 °C": "self-limited growth, with solid SiC favoured"}, "°C": [100, 150, 200, 250, 300, 350, 400], "Ti in a cycle": [0.0065, 0.041, 0.075, 0.096, 0.13, 0.18, 0.29], "Si in a cycle": [0.013, 0.083, 0.15, 0.19, 0.26, 0.35, 0.57], "Ti from the precursor alone, with no sink for its carbon": [0, 0, 0, 0, 0, 0, 0], "Ti from the precursor alone, if its residues can form solids, and its carbon graphite, with no barrier": [0, 0, 0.28, 1.7, 7.5, 21, 19], "C left in broken ligands by its first dose": [2.7, 3.1, 3.3, 3.9, 4.1, 4.3, 4.5], "at_300_°C_where_the_cycles_give_no_growth": {"left_on_each_nm2": {"Si*": 15, "C*": 3.7}, "most_limiting_step": "Ti(CH3)Cl3* → Ti(CH3)Cl2* + Cl*, in the dose and purge of Ti(CH3)Cl3. Its barrier on the bare face is 0.14 eV. Made ten times faster both ways, it raises the growth a few cycles later from 0.13 to 0.73, the most of 23 tried that pile up no residue. Over the last 20 of 200 more cycles the mean growth is 0.73 with that haste, and 0.13 without."}}, "RPBE": {"outcomes": {"50 to 650 °C": "no growth of TiSi2"}, "°C": [100, 150, 200, 250, 300, 350, 400], "Ti in a cycle": [0, 0, 0, 0, 0, 0, 0], "Si in a cycle": [0, 0, 0, 0, 0.017, 0, 0], "Ti from the precursor alone, with no sink for its carbon": [0, 0, 0, 0, 0, 0, 0], "Ti from the precursor alone, if its residues can form solids, and its carbon graphite, with no barrier": [0, 0, 0, 0, 0, 0, 0], "C left in broken ligands by its first dose": [0, 0, 0, 0, 0, 0, 0], "at_400_°C_where_the_cycles_give_no_growth": {"left_on_each_nm2": {"Si*": 9.9}, "most_limiting_step": "Ti(CH3)Cl3* → Ti(CH3)Cl2* + Cl*, in the dose and purge of Ti(CH3)Cl3. Its barrier on the bare face is 0.36 eV. Made ten times faster both ways, it raises the growth a few cycles later from 0.00016 to 0.0015, the most of 13 tried that pile up no residue. Over the last 20 of 200 more cycles the mean growth is 0.0014 with that haste, and 0.00016 without."}}, "rev-vdW-DF2, if every adsorbate crowds every other": {"50 °C": "no growth of TiSi2, with solid SiC favoured", "75 to 300 °C": "no growth of TiSi2", "325 to 650 °C": "no growth of TiSi2; the precursor by itself deposits more if its residues can form TiC"}, "rev-vdW-DF2, if a metal atom can join or leave the film with one halogen, as at a kink": {"50 to 275 °C": "no growth of TiSi2, with solid SiC favoured", "300 to 650 °C": "self-limited growth, with solid SiC favoured"}}, "one_simulated_cycle": {"about": "Cycle 6 of rev-vdW-DF2's simulation at 350 °C, on each nm². Only the largest amounts are given.", "doses": [{"dose": "Ti(CH3)Cl3", "gases_given_off_less_taken_up": {"H2(g)": 1.3, "Ti(CH3)Cl3(g)": -0.84, "TiCl4(g)": 0.59, "SiCl2(g)": 0.06, "TiCl3(g)": 0.019}, "left_after_its_purge": {"Si*": 14, "C*": 3.3, "C2*": 0.61}, "change_in_solids": {"TiSi2(s)": 0.23}}, {"dose": "SiH4", "gases_given_off_less_taken_up": {"H2(g)": 1.1, "SiH4(g)": -0.53}, "left_after_its_purge": {"Si*": 15, "C*": 3.3, "C2*": 0.61}, "change_in_solids": {}}, {"dose": "H2", "gases_given_off_less_taken_up": {"H2(g)": -0.83, "C2H4(g)": 0.41, "C2H2(g)": 0.0077}, "left_after_its_purge": {"Si*": 15, "C*": 3.7}, "change_in_solids": {}}]}, "simulated_window_up_to_400_°C": {"rev-vdW-DF2": "none", "r²SCAN+rVV10": "none", "optB88-vdW": "none", "RPBE": "none", "agreement": "No functional has one.", "rev-vdW-DF2, if every adsorbate crowds every other": "none", "rev-vdW-DF2, if a metal atom can join or leave the film with one halogen, as at a kink": "none", "self-limited growth, without the window's other conditions": {"rev-vdW-DF2": "300 to 400 °C", "r²SCAN+rVV10": "none", "optB88-vdW": "325 to 400 °C", "RPBE": "none"}}}